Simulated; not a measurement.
{"material": "amorphous SiO₂/largely crystalline HfO₂ with an oxide layer of 75% Sr and 25% La", "family": "dipole layers between amorphous silica and largely crystalline hafnia", "design": {"dopant": "La", "codopant": "Sr", "share": 75}, "added_cations_1e14_per_cm2": {"La": 1.81, "Sr": 5.44}, "method": "Learned potentials made this structure. NEP89 quenched the two films, and PET-MAD relaxed them, and then, with every mass set to 25 u, melted the middle of the stack at 5000 K, held it at 3200 K for 4.5 ps, cooled it to 1400 K in 9 ps and then to 100 K, and relaxed it. r²SCAN at 500 eV (PAW, Γ point, dipole correction) then relaxed it for up to 12 steps, towards 0.12 eV/Å. Atoms tagged 0 stayed where the potentials put them, and those tagged 2 moved as one body. The undoped stacks' and crystalline oxides' values were calculated beforehand in the DFT code, with the same PAW files. A threshold shift is the vacuum step of a blank, which is the same stack with a layer of HfO₂, less this stack's.", "check_against_measurements": "This method missed its check: for six elements, differences between mean shifts were 0.32 V off, where 0.25 was allowed and predicting no change gives 0.44. That supports a large change's direction, and not its size. The other quantities are unchecked. Measured with Sr alone, in other stacks: the most negative of five caps of unknown dose (Kirsch et al., Applied Physics Letters, 2008), whose shifts were 0.25 to 0.6 V in size (Sivasubramani et al., VLSI Symposium 2007).", "limits": "There is no silicon channel, gate metal or fixed charge, and the layer was put at the interface by hand. The potentials have no explicit long-range electrostatics. PET-MAD's energies favour large dipoles more than r²SCAN's do, so it probably exaggerates differences between layers. The slab's free faces can set its gap. The melt's height is fixed by an assumed volume for each oxide, which the added thickness mostly repeats.", "note": "This is one small glass. Its step scatters from glass to glass by 0.6 to 1.2 V, depending on the layer, so only the mean of many is a prediction. A state's shares are as the DFT code divides it among the atoms, and another division would give other shares.", "zero_of_the_shifts": "The blank only adds HfO₂ to HfO₂, which should shift nothing, yet its vacuum step lies 0.26 ± 0.05 V from that of the stack with no layer, for an unknown cause. So the zero of these shifts is unsure by about that much, and those from the blank were mostly more negative than the measured ones.", "threshold_shift_of_all_cells_V": {"mean": -1.017, "standard_error": 0.077, "cells": 128, "mean_from_the_stack_with_no_layer": -0.752}, "r2SCAN": {"vacuum_step_hafnia_less_silica_eV": -0.494, "slab_gap_eV": 3.02, "highest_filled_state_shares": {"O": 0.95, "Si": 0.02, "Hf": 0.01, "La": 0.01, "Sr": 0.01}, "lowest_empty_state_shares": {"O": 0.51, "Si": 0.49, "Hf": 0.0, "La": 0.0, "Sr": 0.0}, "threshold_shift_V": -1.196, "largest_force_left_eV_per_angstrom": 0.098, "dopants": {"La": {"effective_coordination_number": 4.14, "oxygen_bond_angstrom": 2.341, "share_of_its_oxygens_on_Si": 0.78, "share_of_its_oxygens_on_Hf": 0.33}, "Sr": {"effective_coordination_number": 5.68, "oxygen_bond_angstrom": 2.567, "share_of_its_oxygens_on_Si": 0.46, "share_of_its_oxygens_on_Hf": 0.62}}, "Si_O_Si_bridges": 41, "oxygens_on_one_Si": 13, "O_O_bonds": 0}, "structure_from_the_learned_potentials": {"cell_angstrom": [10.5, 10.5, 29.0], "elements": "O O O O O O O O O Si O O Si Si O Si Si Si O O O O O O O Si O O O O O Si O O O O O O O O O O Si Si Si O Si O O O Si O O O Si Si O O Si Si Si O Si O Si Si O O Si O Si Si O Hf O O O O O O O Hf Hf O O O Hf Hf O Hf O O O Hf Hf O Hf O O O Hf O O O O O O Hf O O O O Hf O O Hf O Hf Hf O O O O Hf O Hf O O O O O Hf O Hf Hf O Hf Hf O Hf O Hf O O La Sr Sr O Sr O O Sr O Sr Sr O O O O La O", "tags": "10010001001010111010110111011000110111100011001000000010111011111011000022212112122111212112221111111212121121222111112212211211122222122122212211111111111111111", "positions_angstrom": [[2.749, 0.659, 10.415], [7.977, 2.748, 6.753], [0.426, 9.484, 7.335], [6.296, 1.047, 14.028], [2.584, 2.646, 5.625], [4.185, 0.449, 6.086], [9.515, 9.741, 5.148], [1.613, 5.725, 9.727], [2.039, 4.202, 7.651], [7.746, 1.691, 7.948], [9.497, 1.925, 15.636], [6.371, 1.012, 7.491], [3.152, 1.39, 9.113], [0.568, 9.525, 5.708], [3.933, 2.308, 13.812], [5.41, 5.466, 9.455], [1.594, 5.288, 11.303], [9.56, 9.828, 8.123], [9.025, 10.035, 12.147], [1.297, 8.131, 5.211], [8.545, 5.99, 10.087], [4.462, 2.265, 9.207], [8.597, 4.931, 5.511], [3.506, 9.569, 12.624], [7.161, 2.256, 9.44], [0.028, 2.791, 11.706], [0.085, 3.268, 6.123], [9.224, 7.906, 14.313], [5.348, 4.3, 10.64], [8.351, 9.051, 7.367], [9.152, 0.88, 7.952], [5.559, 10.349, 6.744], [0.028, 2.537, 13.294], [0.166, 5.962, 11.826], [2.138, 6.81, 7.387], [1.149, 9.455, 11.427], [9.753, 9.566, 9.678], [6.029, 9.6, 10.378], [9.254, 3.784, 11.387], [9.245, 4.48, 8.095], [2.243, 1.184, 7.777], [7.773, 6.522, 7.462], [9.156, 5.42, 11.506], [2.79, 9.654, 11.222], [9.147, 3.828, 6.587], [1.614, 5.299, 5.328], [5.475, 2.322, 13.393], [8.038, 7.598, 5.125], [1.598, 0.23, 5.375], [6.657, 4.666, 8.722], [1.607, 3.85, 6.133], [4.051, 5.562, 8.645], [10.165, 6.702, 6.491], [6.602, 9.758, 5.604], [5.789, 2.711, 10.254], [1.216, 6.734, 6.052], [10.492, 1.369, 10.909], [6.66, 7.791, 13.584], [5.105, 8.658, 9.509], [2.69, 1.112, 6.208], [7.993, 6.924, 14.02], [2.828, 5.813, 12.099], [10.2, 10.247, 11.109], [3.531, 8.747, 10.03], [0.296, 1.629, 14.616], [8.066, 5.465, 8.643], [5.722, 1.994, 11.695], [0.454, 0.06, 14.398], [8.619, 6.443, 6.089], [5.19, 9.317, 7.976], [2.451, 5.576, 8.399], [8.099, 9.102, 5.755], [5.6, 3.94, 22.057], [4.13, 7.44, 23.444], [2.835, 2.193, 23.82], [4.189, 5.407, 19.66], [5.277, 9.19, 23.87], [7.009, 5.704, 20.243], [7.106, 0.382, 17.765], [8.13, 3.941, 21.867], [9.902, 8.67, 19.491], [6.717, 5.69, 22.348], [1.466, 2.193, 22.345], [9.572, 2.684, 18.929], [1.687, 2.224, 20.304], [3.166, 6.71, 14.83], [1.467, 9.192, 22.342], [0.363, 2.295, 17.352], [0.028, 2.19, 23.871], [0.838, 9.05, 17.88], [10.199, 0.136, 17.5], [2.836, 9.195, 23.817], [2.834, 5.696, 23.818], [4.13, 0.44, 23.447], [8.22, 3.925, 19.716], [4.643, 7.724, 18.737], [2.734, 3.922, 19.727], [5.118, 8.957, 16.396], [9.436, 5.653, 19.32], [6.891, 4.04, 18.137], [5.798, 5.855, 18.458], [2.88, 7.442, 21.86], [2.152, 9.178, 19.753], [5.275, 5.689, 23.87], [1.734, 3.967, 17.968], [8.085, 5.693, 23.824], [7.015, 2.296, 20.151], [6.03, 9.207, 18.196], [0.35, 3.942, 22.058], [7.034, 9.054, 20.137], [0.351, 7.442, 22.057], [0.029, 9.192, 23.87], [9.381, 7.441, 23.45], [2.184, 6.894, 17.962], [4.748, 0.134, 18.881], [3.012, 7.185, 19.763], [9.97, 4.305, 16.764], [3.657, 7.524, 16.493], [4.129, 3.939, 23.448], [8.13, 0.442, 21.865], [7.633, 5.864, 15.193], [8.087, 2.193, 23.825], [8.132, 7.44, 21.866], [2.944, 0.703, 19.615], [1.634, 5.686, 20.223], [6.718, 2.192, 22.35], [4.142, 2.508, 19.444], [2.232, 9.023, 16.372], [7.18, 7.399, 18.104], [2.88, 0.442, 21.861], [5.602, 0.442, 22.058], [9.383, 0.44, 23.448], [0.352, 0.442, 22.054], [1.466, 5.693, 22.344], [0.314, 5.681, 17.861], [5.277, 2.19, 23.875], [6.718, 9.191, 22.347], [5.809, 1.929, 18.384], [5.604, 7.44, 22.057], [9.38, 3.941, 23.451], [8.086, 9.194, 23.823], [8.391, 7.47, 19.766], [2.878, 3.942, 21.863], [0.028, 5.692, 23.872], [6.736, 9.847, 12.455], [4.928, 6.015, 13.164], [1.157, 8.184, 13.872], [6.1, 3.763, 13.826], [3.637, 0.424, 15.34], [10.347, 7.483, 17.112], [5.655, 7.064, 9.764], [8.86, 0.417, 19.601], [8.207, 5.923, 12.681], [8.757, 9.978, 15.597], [3.425, 3.911, 15.648], [4.77, 5.724, 16.804], [1.355, 3.642, 11.28], [5.18, 2.438, 16.641], [1.497, 2.262, 15.547], [7.657, 3.742, 15.673], [2.004, 1.027, 17.969]]}, "structure_after_r2SCAN": {"cell_angstrom": [10.5, 10.5, 29.0], "elements": "O O O O O O O O O Si O O Si Si O Si Si Si O O O O O O O Si O O O O O Si O O O O O O O O O O Si Si Si O Si O O O Si O O O Si Si O O Si Si Si O Si O Si Si O O Si O Si Si O Hf O O O O O O O Hf Hf O O O Hf Hf O Hf O O O Hf Hf O Hf O O O Hf O O O O O O Hf O O O O Hf O O Hf O Hf Hf O O O O Hf O Hf O O O O O Hf O Hf Hf O Hf Hf O Hf O Hf O O La Sr Sr O Sr O O Sr O Sr Sr O O O O La O", "tags": "10010001001010111010110111011000110111100011001000000010111011111011000022212112122111212112221111111212121121222111112212211211122222122122212211111111111111111", "positions_angstrom": [[2.841, 0.514, 10.38], [7.977, 2.748, 6.753], [0.426, 9.484, 7.335], [6.485, 0.875, 13.899], [2.584, 2.646, 5.625], [4.185, 0.449, 6.086], [9.515, 9.741, 5.148], [1.58, 5.738, 9.7], [2.039, 4.202, 7.651], [7.746, 1.691, 7.948], [9.611, 1.642, 15.37], [6.371, 1.012, 7.491], [3.141, 1.369, 9.13], [0.568, 9.525, 5.708], [3.999, 1.972, 13.648], [5.408, 5.439, 9.458], [1.671, 5.094, 11.197], [9.56, 9.828, 8.123], [9.1, 9.94, 12.131], [1.297, 8.131, 5.211], [8.592, 5.912, 10.107], [4.45, 2.25, 9.216], [8.597, 4.931, 5.511], [3.494, 9.38, 12.584], [7.177, 2.268, 9.413], [0.138, 2.61, 11.503], [0.085, 3.268, 6.123], [9.287, 7.682, 14.15], [5.366, 4.257, 10.631], [8.351, 9.051, 7.367], [9.152, 0.88, 7.952], [5.559, 10.349, 6.744], [0.222, 2.371, 13.092], [0.259, 5.695, 11.832], [2.138, 6.81, 7.387], [1.182, 9.279, 11.296], [9.703, 9.44, 9.651], [6.028, 9.578, 10.329], [9.347, 3.584, 11.213], [9.245, 4.48, 8.095], [2.243, 1.184, 7.777], [7.773, 6.522, 7.462], [9.244, 5.204, 11.447], [2.82, 9.501, 11.166], [9.147, 3.828, 6.587], [1.614, 5.299, 5.328], [5.549, 2.091, 13.312], [8.038, 7.598, 5.125], [1.598, 0.23, 5.375], [6.657, 4.666, 8.722], [1.607, 3.85, 6.133], [4.051, 5.562, 8.645], [10.165, 6.702, 6.491], [6.602, 9.758, 5.604], [5.795, 2.672, 10.229], [1.216, 6.734, 6.052], [10.576, 1.184, 10.736], [6.747, 7.53, 13.374], [5.127, 8.605, 9.48], [2.69, 1.112, 6.208], [8.055, 6.693, 13.912], [2.961, 5.521, 11.948], [10.25, 10.094, 11.055], [3.56, 8.598, 9.987], [0.429, 1.389, 14.376], [8.066, 5.465, 8.643], [5.791, 1.892, 11.623], [0.627, -0.164, 14.123], [8.619, 6.443, 6.089], [5.19, 9.317, 7.976], [2.451, 5.576, 8.399], [8.099, 9.102, 5.755], [5.645, 3.53, 21.794], [4.175, 7.03, 23.181], [2.879, 1.783, 23.556], [4.232, 4.998, 19.372], [5.322, 8.78, 23.606], [7.026, 5.305, 19.972], [7.134, 0.004, 17.476], [8.174, 3.531, 21.604], [9.912, 8.336, 19.276], [6.761, 5.28, 22.084], [1.51, 1.783, 22.081], [9.588, 2.335, 18.631], [1.709, 1.811, 20.036], [3.164, 6.393, 14.605], [1.512, 8.782, 22.079], [0.452, 1.908, 17.149], [0.073, 1.78, 23.608], [0.846, 8.699, 17.685], [10.214, -0.217, 17.247], [2.88, 8.785, 23.553], [2.878, 5.286, 23.555], [4.175, 0.03, 23.184], [8.224, 3.547, 19.452], [4.689, 7.344, 18.496], [2.803, 3.497, 19.489], [5.121, 8.597, 16.147], [9.459, 5.263, 19.108], [6.919, 3.652, 17.838], [5.836, 5.48, 18.179], [2.925, 7.032, 21.596], [2.179, 8.76, 19.508], [5.32, 5.279, 23.606], [1.793, 3.54, 17.75], [8.129, 5.283, 23.56], [7.051, 1.905, 19.886], [6.073, 8.815, 17.918], [0.395, 3.532, 21.794], [7.064, 8.66, 19.878], [0.396, 7.032, 21.793], [0.073, 8.782, 23.606], [9.426, 7.031, 23.186], [2.254, 6.471, 17.715], [4.784, -0.283, 18.629], [3.07, 6.768, 19.508], [10.071, 4.012, 16.499], [3.665, 7.176, 16.269], [4.174, 3.529, 23.184], [8.175, 0.032, 21.602], [7.654, 5.708, 15.128], [8.131, 1.783, 23.561], [8.176, 7.03, 21.602], [2.995, 0.282, 19.387], [1.67, 5.271, 19.949], [6.762, 1.782, 22.086], [4.19, 2.063, 19.274], [2.203, 8.632, 16.148], [7.22, 7.015, 17.85], [2.924, 0.032, 21.598], [5.647, 0.032, 21.794], [9.427, 0.03, 23.185], [0.396, 0.032, 21.79], [1.51, 5.283, 22.08], [0.396, 5.303, 17.698], [5.321, 1.78, 23.611], [6.763, 8.781, 22.084], [5.807, 1.518, 18.122], [5.649, 7.03, 21.793], [9.425, 3.531, 23.188], [8.13, 8.784, 23.559], [8.426, 7.088, 19.508], [2.922, 3.532, 21.6], [0.072, 5.282, 23.609], [6.814, 9.641, 12.374], [5.025, 5.749, 13.088], [1.228, 7.91, 13.74], [6.092, 3.55, 13.789], [3.556, 0.105, 15.165], [10.389, 7.089, 16.97], [5.713, 7.03, 9.73], [8.848, 0.059, 19.336], [8.312, 5.567, 12.683], [8.784, 9.812, 15.33], [3.463, 3.605, 15.423], [4.813, 5.392, 16.528], [1.446, 3.452, 10.991], [4.994, 1.994, 16.473], [1.598, 1.969, 15.363], [7.862, 3.551, 15.44], [2.037, 0.572, 17.738]]}, "run_times": ["melt and quench of 2 cells with the learned potential PET-MAD, 64 runs (161 atoms): 2,054 to 5,359 s each on 4 vCPUs (AMD EPYC, Intel Xeon).", "r²SCAN relaxation, 128 runs (161 atoms): 134 to 1,491 s each on 16 vCPUs (AMD EPYC, Intel Xeon).", "HSE06 single point, 4 runs (161 atoms): 350 to 534 s each on 16 vCPUs (AMD EPYC)."]}